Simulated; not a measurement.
{"formula": "YCu2Al", "space_group": "P6_3/mmc", "property": "relaxed structure and formation energy", "method": {"name": "r²SCAN", "program": "dft", "known_error": "On alloys and other crystals with few anions or none in our tests, it missed measured formation enthalpies by 0.05 eV per atom and volumes by 1.5% on average. Its competing phases and elements may have used any of our builds. Put on one zero, their energies agreed within 0.13 meV per atom in nine of ten, but about one magnetic run in fifty ended in another state."}, "notes": ["A learned potential took the relaxation's first steps, and DFT finished it. No distortion of lower symmetry was looked for, except any that an order of spins or orbitals brings, so the crystal may be unstable against one.", "The hull is built from a list of measured and predicted phases of these elements, in the same method. Most of those were relaxed by a learned potential and then loosely by DFT, which in a few left the potential's cell as it was.", "In our tests the cohesive energies of 22 transition metals missed by 0.4 eV per atom on average, and a compound carries its elements' errors in proportion.", "The states at the Fermi level are averaged over about 0.1 eV.", "The formation energy is relative to hcp Y (ferromagnetic in r²SCAN, unlike the real metal; the moments lower that metal by about 40 meV per Y atom), fcc Cu and fcc Al."], "caution": "Some of these results are doubtful; see the notes after them.", "structure": {"cell": {"a": 4.262, "c": 8.806}, "sites": [["Y", "2c", "1/3", "2/3", 0.25], ["Cu", "4f", "1/3", "2/3", 0.5707], ["Al", "2a", 0, 0, 0]], "relaxed_in": "r²SCAN", "before_relaxation": {"source": "a calculated one from the Alexandria database", "space_group": "P6_3/mmc", "cell": {"a": 4.307, "c": 8.771}, "sites": [["Y", "2c", "1/3", "2/3", 0.25], ["Cu", "4f", "1/3", "2/3", 0.574], ["Al", "2a", 0, 0, 0]]}}, "values": {"formation_energy_eV_per_atom": -0.393, "energy_above_hull_meV_per_atom": 16, "cohesive_energy_eV_per_atom": 4.27, "band_gap_eV": 0.0, "states_at_fermi_level_per_eV_per_atom": 0.56, "unenhanced_sommerfeld_coefficient_mJ_per_K2_per_mol_of_atoms": 1.32, "density_g_per_cm3": 5.83, "volume_Å3_per_atom": 17.31, "magnetic_order": "none", "dimensions_of_bonding": 3, "is_polar": false, "nearest_neighbours_Å": {"Cu–Al": 2.54, "Y–Cu": 2.82}, "neighbours": {"Y": "8 Cu (2 at 2.82 and 6 at 2.92 Å) and 6 Al at 3.30 Å", "Cu": "3 Al at 2.54 Å, 4 Cu (3 at 2.76 and 1 at 3.16 Å) and 4 Y (1 at 2.82 and 3 at 2.92 Å)", "Al": "6 Cu at 2.54 Å and 6 Y at 3.30 Å [distorted icosahedron]"}, "lowest_mixture_of_other_formulas": [{"formula": "Y6Cu16Al7", "space_group": "Fm-3m", "share_of_atoms": 0.659, "formation_energy_eV_per_atom": -0.395, "structure_is_by_analogy": true}, {"formula": "YCuAl", "space_group": "P-62m", "share_of_atoms": 0.273, "formation_energy_eV_per_atom": -0.483, "structure_is_from": "the Materials Project"}, {"formula": "YCu2", "space_group": "Imma", "share_of_atoms": 0.068, "formation_energy_eV_per_atom": -0.244, "structure_is_from": "the Materials Project"}], "energy_above_that_mixture_meV_per_atom": 16}, "notes_on_the_results": {"notes": ["Learned potentials relaxed some other structures of this formula and put them higher, and DFT didn't calculate them, so one may still be lower. The nearest is in space group Fm-3m, and is estimated to lie about 40 meV per atom higher.", "The relaxed crystal is itself among the listed phases, one from Alexandria.", "No lower state came from starting with parallel or opposed spins."]}, "run_times": {"relaxation_and_ground_state": ["The learned potential PET-MAD, first guess at the structure, which DFT may not use (8 atoms): 14 s on 4 vCPUs (Intel Xeon).", "r²SCAN single point, 8 runs: from 7 s (8 atoms, 256 k-points, light settings) to 33 s (16 atoms, 128 k-points, spin-polarised, light settings) on 4 vCPUs (AMD EPYC), summing to 1.8 min.", "r²SCAN single point, 2 runs (16 atoms, 128 k-points, spin-polarised, light settings): 11 to 14 s each on 16 vCPUs (AMD EPYC).", "r²SCAN relaxation (8 atoms, 405 k-points, 5 steps): 12 s on 4 vCPUs (AMD EPYC).", "r²SCAN relaxation (8 atoms, 864 k-points, 5 steps): 9 s on 16 vCPUs (AMD EPYC).", "r²SCAN single point with band energies (8 atoms, 405 k-points, bands at 158 k-points): 19 s on 4 vCPUs (AMD EPYC).", "Together these used 19 vCPU-minutes."]}}